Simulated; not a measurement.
{"formula": "CaPtIn2", "space_group": "Cmcm", "property": "orbital make-up of the electronic states", "method": {"name": "r²SCAN, with Löwdin's projections of the states", "program": "our DFT code", "known_error": "In our tests on 61 crystals, our DFT code and VASP agreed within 0.05 eV on a centre and 1 point on a share nine times in ten, but another choice of orbitals often changes a share by 10 to 60% of itself, and typically moves a centre by 0.1 eV, or by 0.3 for an early metal's d and 0.7 for a metal's p."}, "notes": ["Our DFT code projects the states on free atoms' orbitals, made orthogonal by Löwdin's method, and our own script averages over energy, so counts and shares are approximate.", "A shell's centre is the mean energy of the middle 80% of its filled states, over all its element's atoms, and its marks are the means around their 10% and 90% points. Its count includes its share of the bonds, so a formally empty shell has one too.", "Energies are from the Fermi level, and states are counted down to −12 eV, or −17 for In 5s and In 5p. A shell may have gaps between its marks, so its centre is a mean and needn't be a level. Weight in a distant band can pull a mark far out, and the centre too.", "Densities of states are of both spins, and are converged to about 5%, except beside narrow peaks and in dips. Those at the Fermi level are averaged over about 0.1 eV, so beside a steep edge they take in its tail.", "The rest of the states lies in shells that aren't named, such as most elements' outer s, or in no orbital, as between the atoms. Most metals' empty p shells aren't projected on, so their neighbours' counts and shares take in part of that weight.", "The empty d shell of Ca is projected on for the shares, and not for the counts.", "The d shell of Ca is wide enough to take in part of the neighbours' states, so its weight at the Fermi level can be too high.", "These states are calculated without spin–orbit coupling, which would split In 5p and Pt 5d."], "structure": {"cell": {"a": 4.426, "b": 10.47, "c": 7.83}, "sites": [["Ca", "4c", 0, 0.0669, 0.25], ["Pt", "4c", 0, 0.783, 0.25], ["In", "8f", 0, 0.3554, 0.0521]], "relaxed_in": "r²SCAN", "starting_structure": "a calculated one from the Materials Project"}, "values": {"filled_shells": {"Pt 5d": {"electrons_per_atom": 9.1, "centre_eV": -3.33, "lower_mark_eV": -4.5, "upper_mark_eV": -2.1}, "In 5s": {"electrons_per_atom": 1.2, "centre_eV": -5.81, "lower_mark_eV": -8.4, "upper_mark_eV": -1.6}, "In 5p": {"electrons_per_atom": 2.4, "centre_eV": -2.93, "lower_mark_eV": -6.7, "upper_mark_eV": -0.5}}, "states_at_the_fermi_level_per_eV_per_atom": 0.4, "mean_states_per_eV_per_atom_in_ranges_from_the_fermi_level": {"−1.5 to 0 eV": 0.42, "−0.3 to 0 eV": 0.39, "0 to 0.3 eV": 0.39, "0 to 1.5 eV": 0.3}, "shares_at_the_fermi_level_percent": {"In 5p": 54, "Ca 3d": 18, "Pt 5d": 11, "In 5s": 7, "the rest": 10}, "states_at_the_fermi_level_per_eV_per_atom_of_its_element": {"Ca 3d": 0.29, "Pt 5d": 0.18, "In 5s": 0.053, "In 5p": 0.43}}, "ground_state": {"method": "r²SCAN", "program": "our DFT code", "energy_above_hull_meV_per_atom": 0, "magnetic_order": "none"}, "notes_on_the_results": {"notes": ["Within 1.5 eV of the Fermi level the density of states, per eV and atom and averaged over about 0.1 eV, is highest (0.51) at −1.00 eV. Within 1.5 eV of the Fermi level it is lowest (0.20) at +1.30 eV."]}, "run_times": {"this_property": ["Our DFT code, r²SCAN single point with density of states, 2 runs (8 atoms, 405 k-points, 2,304-point k-mesh for the density of states): 29 to 38 s each on 16 vCPUs.", "Of these, the runs added for the analysis of the shells used 7.7 vCPU-minutes.", "Of these, the runs added for the analysis of the Fermi level used 10 vCPU-minutes."]}}